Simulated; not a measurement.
{"formula": "Bi3ScO6", "space_group": "R-3", "property": "point defect", "of": {"defect": "O vacancy", "site": ["O", "18f", 0.0533, 0.1965, 0.3928]}, "method": {"name": "r²SCAN supercell at one k-point, searched from several starting structures in PBEsol, corrected for its size, and set against HSE06's band edges", "program": "VASP 6.6.1, with our DFT code for the band edges and the permittivity, and pydefect 0.10.1 for the correction", "known_error": "Seven anion vacancies' levels were 0.6 eV from measured ones on average; formation energies were 0.5 eV off for Schottky and Frenkel pairs, nearly all in halides, and a like calculation of neutral oxygen vacancies was 0.8 eV off."}, "notes": ["In such a compound of Bi, HSE06's gap may be too wide as well as too narrow, and the levels' depths err with it. The edges' error also passes into the formation energies of charged states, and of those with a shallow or localised carrier.", "The remaining notes are on the crystal's structure and ground state.", "With spin–orbit coupling a gap in r²SCAN is usually too narrow, so it needn't be nearer the real one than the gap without."], "caution": "Some of these results are doubtful; see the notes after them.", "values": {"host_band_gap_eV": 3.46, "stable_charges": [2, 0], "further_charges_may_be_stable": true, "transition_levels": [{"charges": "+2/0", "above_valence_band_eV": 2.08, "below_conduction_band_eV": 1.39}], "formation_energy_with_fermi_level_at_valence_band_top_eV": {"+2": -2.47, "+1": -0.28, "0": 1.69}, "formation_energy_with_fermi_level_in_mid_gap_eV": 0.99, "growth_for_these_energies": {"favours_the_defect": "most", "chemical_potentials_from_elements_at_0_K_eV": {"O": -2.14}, "in_equilibrium_with": ["the phases into which the crystal would decompose, in its place", "elemental Bi", "solid Bi₂O₃ from the Materials Project"]}, "opposite_growth": {"chemical_potentials_from_elements_at_0_K_eV": {"O": -1.1}, "in_equilibrium_with": ["the phases into which the crystal would decompose, in its place", "O₂ gas at 1000 K and 1 bar"], "adds_to_formation_energy_eV": 1.04}, "capture_of_a_carrier": {"charge_before": 0, "captures": "hole", "zero_phonon_line_eV": 1.96, "relaxation_energy_eV": 0.68, "mean_phonon_energy_meV": 43, "huang_rhys_factor": 15.9, "classical_barrier_to_nonradiative_capture_eV": 0.61, "emission_peak_if_radiative_eV": 1.29, "emission_width_at_300_K_eV": 0.49}}, "structure": {"cell": {"a": 10.219, "c": 10.647}, "sites": [["Bi", "18f", 0.0488, 0.2577, 0.2023], ["Sc", "3a", 0, 0, 0], ["Sc", "3b", 0, 0, 0.5], ["O", "18f", 0.0213, 0.1723, 0.8767], ["O", "18f", 0.0533, 0.1965, 0.3928]], "relaxed_in": "r²SCAN", "starting_structure": "a calculated one from the Alexandria database"}, "ground_state": {"method": "r²SCAN", "program": "our DFT code", "energy_above_hull_meV_per_atom": 59, "magnetic_order": "none"}, "notes_on_the_results": {"notes": ["Charges from +2 to 0 were calculated, in a supercell of 60 atoms whose images lie 10.2 Å apart. There, at one mean-value k-point, away from Γ, VASP relaxed eight defect structures with PBEsol, and then, with r²SCAN, the best at each charge that the defect held. A relaxation stops, often at its first step in the second functional, once it is predicted to gain under 4 meV more in the first or 8 meV in the second, and that gain is counted. One that runs out of steps may have up to 50 meV left. The size correction (after Kumagai and Oba) uses a static permittivity of 19 to 36 by axis. Of two sites it is on the one that is lowest at a charge of +2, by 0.03 eV in PBEsol. Its other charges were started only there, and on another site its levels may differ.", "Aligned by the mean electrostatic potential, HSE06's valence-band top lies 0.45 eV below r²SCAN's, and its conduction-band bottom 0.22 eV above r²SCAN's, whose gap is 2.79 eV with the supercell's settings. These values leave out spin–orbit coupling, which narrows the ground state's gap by 0.24 eV. Unless it is said below, a deep level stays put while those edges move, so its depth changes by that edge's shift.", "The level (+2/0) takes more than one electron at once (negative U), and there the charge +1 lies 0.11 eV higher.", "At a charge of +2, its 2 nearest Bi (at first 2.13 to 2.40 Å away) move by up to 0.2 Å outwards, and its nearest Sc (at first 2.13 Å away) moves about 0.3 Å outwards. At a charge of 0, its 2 nearest Bi (at first 2.13 to 2.40 Å away) move about 0.05 Å inwards, and its nearest Sc (at first 2.13 Å away) moves about 0.2 Å outwards.", "These energies put the crystal 59 meV per atom above its competing phases of other formulas, so it is taken as level with them, which narrows the chemical potentials' range or fixes them.", "At a charge of 0 the defect can capture a hole from the valence-band top, which frees 1.96 eV. The atoms then move, by 4.2 amu^½ Å in mass-weighted distance, and give 0.68 eV to phonons, so the emission peaks at 1.29 eV. Of that relaxation, 0.28 eV is the correction for the cell's size, mostly for the ions' polarisation beyond it. The motion and its forces are only those within the cell. By the forces that set off that motion, the phonons' mean energy is 43 meV, and so the Huang–Rhys factor is 16. That makes the band 0.40 eV wide at half its height in the cold, and 0.49 eV at 300 K. The two states' parabolas cross 0.61 eV up, which is the classical barrier to capture without light. Any error in HSE06's gap passes into these energies. This capture is at the level (+1/0), 1.96 eV above the valence-band top and 1.50 eV below the conduction-band bottom. That isn't among the levels above, since the state at a charge of +1 misses being stable by 0.11 eV where it comes nearest. In that state, with one unpaired electron and 53% of the atoms' spin on one Bi, its 2 nearest Bi (at first 2.13 to 2.40 Å away) move about 0.05 Å outwards, and its nearest Sc (at first 2.13 Å away) moves about 0.25 Å outwards. Stiff modes rule the phonons' mean energy, so the Huang–Rhys factor is a lower bound. The hole is taken from its band's edge, though by this method it first traps itself in this crystal, by 0.35 eV, which would lower the zero-phonon line by as much. In our tests in GaN, this method's emission peaks were 0.15 to 0.9 eV too low.", "No run was made at a negative charge, since the search stops where PBEsol shows no level of the defect's own for more electrons, so such a state isn't ruled out.", "O₂ is taken as no richer than at 1000 K and 1 bar, and all else is at 0 K. With the Fermi level less than 1.23 eV above the valence-band top its energy is below zero, so it would form until it had pushed the Fermi level back. No growth is in equilibrium with so unstable a crystal. Its own atoms' chemical potentials are on average 0.06 eV higher than those that are used, and one element's may be many times that, which would shift the formation energies, but not the levels.", "The remaining notes are on the crystal's structure and ground state.", "Without spin–orbit coupling, a wide gap in r²SCAN of an oxide of Bi is typically within about 10% of the measured edge of absorption."]}, "run_times": {"this_property": ["Our DFT code, r²SCAN single point (20 atoms, 54 k-points): 15 s on 4 vCPUs (Intel Xeon 6975P-C).", "Our DFT code, HSE06 single point with band energies (20 atoms, 54 k-points, bands at 1 k-point): 1.8 min on 16 vCPUs (AMD EPYC).", "Our DFT code, r²SCAN single point with band energies (20 atoms, 81 k-points, bands at 4 k-points): 17 s on 4 vCPUs (AMD EPYC).", "Our DFT code, r²SCAN DFPT Γ-point phonons, permittivity and Born charges with their ground state (20 atoms, 54 k-points, further k-points of its own for the field's response): 67 s on 16 vCPUs (AMD EPYC).", "pydefect, finite-size charge corrections, 9 runs: 2 to 3 s each on 4 vCPUs (AMD EPYC), summing to 20 s.", "Its runs, timed or not, include those on the perfect crystal, and any on an element, but not those behind its hull of competing phases."]}}